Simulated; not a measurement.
{"formula": "Fr4PuO5", "space_group": "I4", "property": "relaxed structure and formation energy", "method": {"name": "r²SCAN+rVV10", "program": "dft", "known_error": "On compounds of Pa to Cm in our tests, with or without rVV10, it missed over 50 measured formation enthalpies by 0.07 to 0.08 eV per atom and 147 volumes by 2.2% on average."}, "notes": ["DFT took every step of the relaxation. No distortion of lower symmetry was looked for, except any that an order of spins or orbitals brings, so the crystal may be unstable against one.", "The values with spin–orbit coupling rest on a further run, with no atom moved and the spins started along c. All the others leave it out. With Pa to Cm we haven't tested the coupling's effect on the formation energy against measurement, and it can differ much between functionals and between programs.", "The hull is built from a list of measured and predicted phases of these elements, in the same method. Most of those were relaxed by a learned potential and then loosely by DFT, which in a few left the potential's cell as it was.", "The density takes Pu's mass number as 244.", "A label such as O1 counts that element's sites, in the structure's order.", "Our list of phases has no other structure of this formula, so none was compared.", "Nearly all the compounds of Fr from which the hull is built are copies of like elements' compounds, so a missing competing phase is likelier than usual.", "A partly filled 5f shell has several states in r²SCAN, and a calculation can end in one that is up to 0.1 eV per atom above the lowest, with another gap and another ranking of the magnetic orders.", "The moments on plutonium are the spins alone, without the orbital moment, which opposes the spin and is usually as large or larger. The real moments on plutonium, and their order, may be quite different, or they may vanish.", "Francium and plutonium have no stable isotopes, so this crystal is radioactive.", "Its gap is called direct or indirect in the zone of the magnetic cell, which is twice as large as the crystal's primitive cell and folds its bands. r²SCAN puts the filled 5f levels of plutonium too high and the empty ones too low, so the real gap may be much wider than r²SCAN's, as it was by 1.5 to 2 eV in our tests of three dioxides.", "r²SCAN+rVV10 can choose the wrong magnetic order, or give one to a crystal that really has none."], "structure": {"cell": {"a": 9.056, "c": 6.077}, "sites": [["Fr", "8c", 0.0925, 0.2993, 0], ["Pu", "2a", 0, 0, 0.4771], ["O", "2a", 0, 0, 0.1375], ["O", "8c", 0.0753, 0.2061, 0.5031]], "relaxed_in": "r²SCAN+rVV10", "before_relaxation": {"source": "a guess, made by putting other elements into another crystal's structure, with its cell estimated from like compounds, by learned potentials and a fit to DFT's volumes", "space_group": "I4", "cell": {"a": 9.128, "c": 6.217}, "sites": [["Fr", "8c", 0.0932, 0.2981, 0], ["Pu", "2a", 0, 0, 0.4778], ["O", "2a", 0, 0, 0.1418], ["O", "8c", 0.0732, 0.2112, 0.5011]]}}, "values": {"formation_energy_eV_per_atom": -2.108, "energy_above_hull_meV_per_atom": 11, "band_gap_eV": 1.36, "gap_is_direct": true, "least_direct_gap_eV": 1.36, "density_g_per_cm3": 8.1, "volume_Å3_per_atom": 24.92, "magnetic_order": "antiferromagnetic", "kind_of_order_is_decided_in_this_method": true, "net_moment_μB_per_formula_unit": 0.0, "formation_energy_with_spin_orbit_eV_per_atom": -2.165, "band_gap_with_spin_orbit_eV": 1.27, "dimensions_of_bonding": 3, "is_polar": true, "nearest_neighbours_Å": {"Pu–O": 1.99, "Fr–O": 2.96}, "neighbours": {"Fr": "6 O (5 at 2.96 to 3.18 and 1 at 3.68 Å)", "Pu": "5 O (4 at 1.99 and 1 at 2.06 Å) [PuO₅ square pyramid]", "O1": "1 Pu at 2.06 Å and 4 Fr at 2.96 Å", "O2": "1 Pu at 1.99 Å and 5 Fr (4 at 3.01 to 3.18 and 1 at 3.68 Å)"}, "lowest_mixture_of_other_formulas": [{"formula": "Fr5PuO6", "space_group": "C2/m", "share_of_atoms": 0.8, "formation_energy_eV_per_atom": -2.043, "structure_is_by_analogy": true}, {"formula": "Fr2PuO3", "space_group": "Cmc2_1", "share_of_atoms": 0.2, "formation_energy_eV_per_atom": -2.423, "structure_is_by_analogy": true}], "energy_above_that_mixture_meV_per_atom": 11}, "notes_on_the_results": {"notes": ["The formation energy is relative to bcc Fr (a calculated form, as the solid has never been made), distorted δ-Pu (not its usual form, antiferromagnetic in r²SCAN+rVV10, unlike the real metal) and O₂ molecules.", "The relaxed crystal is itself among the listed phases, one built by analogy with a form of Cs₄PuO₅."]}, "run_times": {"relaxation_and_ground_state": ["r²SCAN+rVV10 single point, 6 runs: from 21 s (10 atoms, 45 k-points, light settings) to 2.1 min (10 atoms, 32 k-points, spin-polarised) on 4 vCPUs (Intel Xeon), summing to 6.6 min.", "r²SCAN+rVV10 single point, 9 runs (spin-polarised): from 23 s (20 atoms, 24 k-points, light settings) to 2.5 min (20 atoms, 96 k-points) on 16 vCPUs, summing to 9.0 min.", "r²SCAN+rVV10 relaxation (10 atoms, 32 k-points, spin-polarised, 6 steps): 62 s on 16 vCPUs (AMD EPYC).", "r²SCAN+rVV10 single point with band energies, 3 runs (20 atoms, spin-polarised): from 2.6 min (18 k-points, bands at 15 k-points) to 8.6 min (96 k-points, bands at 90 k-points) on 16 vCPUs (Intel Xeon), summing to 14 min.", "r²SCAN+rVV10+SOC single point with band energies (20 atoms, 18 k-points, bands at 15 k-points): 8.3 min on 16 vCPUs (Intel Xeon).", "Together these used 9.1 vCPU-hours."]}}